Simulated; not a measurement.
{"formula": "BiAsO4", "space_group": "P2_1/c", "property": "point defect", "of": {"defect": "O vacancy", "site": ["O", "4e", 0.3599, 0.6018, 0.0267]}, "method": {"name": "HSE06 supercell at one k-point, with the atoms held where r²SCAN left them after a search in PBEsol, and corrected for its size", "program": "VASP 6.6.1, with our DFT code for the band gap and the permittivities, and pydefect 0.10.1 for the correction", "known_error": "Seven anion vacancies' levels were 0.5 eV from measured ones on average."}, "notes": ["Only the nearest neighbours are listed, so longer bonds may be left out.", "In such a compound of Bi, HSE06's gap may be too wide as well as too narrow, and the levels' depths err with it.", "The remaining notes are on the crystal's structure and ground state.", "With spin–orbit coupling a gap in r²SCAN is usually too narrow, so it needn't be nearer the real one than the gap without."], "caution": "Some of these results are doubtful; see the notes after them.", "structure": {"cell": {"a": 6.744, "b": 7.206, "c": 8.301, "beta": 126.66}, "sites": [["Bi", "4e", 0.1971, 0.1323, 0.2824], ["As", "4e", 0.3137, 0.6636, 0.202], ["O", "4e", 0.1347, 0.6433, 0.6124], ["O", "4e", 0.1629, 0.5035, 0.2372], ["O", "4e", 0.3599, 0.6018, 0.0267], ["O", "4e", 0.3878, 0.2076, 0.1084]], "relaxed_in": "r²SCAN", "starting_structure": "a measured one from the Crystallography Open Database"}, "values": {"host_band_gap_eV": 4.82, "stable_charges": [2, 0, -2], "transition_levels": [{"charges": "+2/0", "above_valence_band_eV": 2.32, "below_conduction_band_eV": 2.5}, {"charges": "0/-2", "above_valence_band_eV": 3.44, "below_conduction_band_eV": 1.38}]}, "ground_state": {"method": "r²SCAN", "program": "our DFT code", "energy_above_hull_meV_per_atom": 0, "magnetic_order": "none"}, "notes_on_the_results": {"notes": ["Charges from +2 to −2 were calculated, in a supercell of 72 atoms whose images lie 9.9 Å apart. There, at one mean-value k-point, away from Γ, VASP relaxed twelve defect structures with PBEsol, and then, with r²SCAN, the best at each charge that the defect held. A relaxation stops, often at its first step in the second functional, once it is predicted to gain under 4 meV more in the first or 8 meV in the second, and that gain is counted. One that runs out of steps may have up to 50 meV left. The size correction (after Kumagai and Oba) uses a static permittivity of 23 to 73 by axis. Of three sites it is on the one that is lowest at a charge of +2, by 0.13 and 1.26 eV in PBEsol. Its other charges were started only there, and on another site its levels may differ. Of the four sites that O has, only three were calculated.", "VASP then ran HSE06 on five of the defect's structures and on the perfect cell, with the atoms held. Those are the states that were stable in r²SCAN or might become so, and the hybrid hasn't tested any other charge. The valence-band top is the perfect cell's highest level, moved by r²SCAN's step from its k-point to the true top, and the gap of 4.8 eV is HSE06's by our DFT code. These values leave out spin–orbit coupling, which narrows the ground state's gap by 0.48 eV.", "As the Fermi level rises through the gap, the defect's charge goes from +2 to 0, then −2. (+2/0) lies 2.32 eV above the valence-band top and 2.50 eV below the conduction-band bottom. It takes more than one electron at once (negative U), and there the charge +1 lies 0.20 eV higher. (0/−2) lies 3.44 eV above the valence-band top and 1.38 eV below the conduction-band bottom. It takes more than one electron at once (negative U), and there the charge −1 lies 0.84 eV higher.", "Counting from the valence-band top, the study from r²SCAN's energies, in the same gap, has (+2/0) at 2.21 eV; (0/−2) at 3.35 eV.", "At a charge of +2, its nearest As (at first 1.72 Å away) moves about 0.8 Å outwards. At a charge of 0, its nearest As (at first 1.72 Å away) moves about 0.35 Å inwards. At a charge of −2, one O atom nearby moves 1.2 Å, and then has 2 As at 1.91 to 2.47 Å, 2 Bi at 2.25 to 2.55 Å and 1 O at 2.33 Å.", "Another form of this crystal is 1 meV per atom lower, so this one may be unstable to a distortion that this supercell can't hold.", "The remaining notes are on the crystal's structure and ground state.", "Without spin–orbit coupling, a wide gap in r²SCAN of an oxide of Bi is typically within about 10% of the measured edge of absorption."]}, "run_times": {"this_property": ["Our DFT code, r²SCAN single point (24 atoms, 36 k-points): 14 s on 4 vCPUs (AMD EPYC).", "Our DFT code, HSE06 single point with band energies (24 atoms, 20 k-points, bands at 5 k-points): 2.2 min on 16 vCPUs (AMD EPYC).", "Our DFT code, r²SCAN single point with band energies (24 atoms, 60 k-points, bands at 4 k-points): 23 s on 4 vCPUs (AMD EPYC).", "Our DFT code, r²SCAN DFPT Γ-point phonons, permittivity and Born charges with their ground state (24 atoms, 36 k-points, further k-points of its own for the field's response): 76 s on 16 vCPUs (AMD EPYC).", "pydefect, finite-size charge corrections, 18 runs: 2 to 3 s each on 4 vCPUs, summing to 41 s.", "Its runs, timed or not, include those on the perfect crystal, and the semilocal search for the defect's structures."]}}